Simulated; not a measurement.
{"formula": "Ti4SiN2S", "space_group": "P-6m2", "property": "relaxed structure and formation energy", "method": {"name": "r²SCAN", "program": "dft", "known_error": "On compounds other than oxides and halides in our tests, it missed measured formation enthalpies by 0.06 eV per atom and volumes by 1.6% on average. Its competing phases and elements may have used any of our builds. Put on one zero, their energies agreed within 0.13 meV per atom in nine of ten, but about one magnetic run in fifty ended in another state."}, "notes": ["A learned potential took the relaxation's first steps, and DFT finished it. No distortion of lower symmetry was looked for, except any that an order of spins or orbitals brings, so the crystal may be unstable against one.", "The hull is built from a list of measured and predicted phases of these elements, in the same method. Most of those were relaxed by a learned potential and then loosely by DFT, which in a few left the potential's cell as it was.", "In our tests the cohesive energies of 22 transition metals missed by 0.4 eV per atom on average, and a compound carries its elements' errors in proportion.", "The states at the Fermi level are averaged over about 0.1 eV.", "A label such as Ti1 counts that element's sites, in the structure's order.", "Our list of phases has no other structure of this formula, so none was compared."], "values": {"formation_energy_eV_per_atom": -1.505, "energy_above_hull_meV_per_atom": 78, "cohesive_energy_eV_per_atom": 6.0, "band_gap_eV": 0.0, "states_at_fermi_level_per_eV_per_atom": 0.56, "unenhanced_sommerfeld_coefficient_mJ_per_K2_per_mol_of_atoms": 1.31, "density_g_per_cm3": 4.73, "volume_Å3_per_atom": 12.28, "magnetic_order": "none", "dimensions_of_bonding": 3, "is_polar": false, "nearest_neighbours_Å": {"Ti–N": 2.1, "Ti–S": 2.48, "Ti–Si": 2.66}, "neighbours": {"Ti1": "3 N at 2.10 Å, 3 S at 2.48 Å and 10 Ti (3 at 2.84, 6 at 3.10 and 1 at 3.43 Å) [TiN₃S₃ octahedron, angles 77 to 95°]", "Ti2": "3 N at 2.10 Å, 3 Si at 2.66 Å and 9 Ti (3 at 2.84 and 6 at 3.10 Å)", "Si": "6 Ti at 2.66 Å [distorted trigonal prism]", "N": "6 Ti at 2.10 Å", "S": "6 Ti at 2.48 Å"}, "shortest_distances_of_other_pairs_Å": {"Si–Si": 3.1}, "lowest_mixture_of_other_formulas": [{"formula": "TiN", "space_group": "Fm-3m", "share_of_atoms": 0.5, "formation_energy_eV_per_atom": -1.943, "structure_is_from": "the Materials Project"}, {"formula": "TiS", "space_group": "P-6m2", "share_of_atoms": 0.25, "formation_energy_eV_per_atom": -1.651, "structure_is_from": "the Materials Project"}, {"formula": "TiSi", "space_group": "Pnma", "share_of_atoms": 0.25, "formation_energy_eV_per_atom": -0.796, "structure_is_from": "the Materials Project"}], "energy_above_that_mixture_meV_per_atom": 78}, "structure": {"cell": {"a": 3.102, "c": 11.787}, "sites": [["Ti", "2g", 0, 0, 0.3546], ["Ti", "2h", "1/3", "2/3", 0.1674], ["Si", "1a", 0, 0, 0], ["N", "2i", "2/3", "1/3", 0.2609], ["S", "1d", "1/3", "2/3", 0.5]], "relaxed_in": "r²SCAN", "before_relaxation": {"source": "a calculated one from the Open Quantum Materials Database", "space_group": "P-6m2", "cell": {"a": 3.1, "c": 11.83}, "sites": [["Ti", "2g", 0, 0, 0.3548], ["Ti", "2h", "1/3", "2/3", 0.1669], ["Si", "1a", 0, 0, 0], ["N", "2i", "2/3", "1/3", 0.2601], ["S", "1d", "1/3", "2/3", 0.5]]}}, "notes_on_the_results": {"notes": ["Through its 3 N and 3 S, Ti1 shares a face with 1 Ti, edges with 9 Ti, and corners with 9 Ti (Ti–N/S–Ti 138 to 180°). Through its 3 N, Ti2 shares edges with 3 Ti, and corners with 9 Ti (Ti–N–Ti 95 to 180°). That count leaves out Si.", "The formation energy is relative to ω-Ti (lower in r²SCAN than its usual form), diamond Si, N₂ molecules and orthorhombic S₈.", "No lower state came from starting with parallel or opposed spins."]}, "run_times": {"relaxation_and_ground_state": ["The learned potential PET-MAD, first guess at the structure, which DFT may not use (8 atoms): 15 s on 4 vCPUs (AMD EPYC).", "r²SCAN single point, 12 runs: from 8 s (8 atoms, 363 k-points, light settings) to 20 s (16 atoms, 242 k-points, spin-polarised, light settings) on 4 vCPUs (AMD EPYC), summing to 2.3 min.", "r²SCAN single point (16 atoms, 216 k-points, spin-polarised, light settings): 13 s on 16 vCPUs (AMD EPYC).", "r²SCAN relaxation (8 atoms, 576 k-points, 6 steps): 17 s on 4 vCPUs (AMD EPYC).", "r²SCAN single point with band energies (8 atoms, 676 k-points, bands at 204 k-points): 23 s on 4 vCPUs (AMD EPYC).", "Together these used 16 vCPU-minutes."]}}